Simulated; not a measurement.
{"formula": "Ni9AlGe2", "space_group": "P4/mmm", "property": "relaxed structure and formation energy", "method": {"name": "r²SCAN", "program": "dft", "known_error": "On magnetic metals in our tests, it missed measured formation enthalpies by 0.08 eV per atom and volumes by 2% on average. Its competing phases and elements may have used any of our builds. Put on one zero, their energies agreed within 0.13 meV per atom in nine of ten, but about one magnetic run in fifty ended in another state."}, "notes": ["A learned potential took the relaxation's first steps, and DFT finished it. No distortion of lower symmetry was looked for, except any that an order of spins or orbitals brings, so the crystal may be unstable against one.", "The hull is built from a list of measured and predicted phases of these elements, in the same method. Most of those were relaxed by a learned potential and then loosely by DFT, which in a few left the potential's cell as it was.", "In our tests the cohesive energies of 22 transition metals missed by 0.4 eV per atom on average, and a compound carries its elements' errors in proportion.", "The states at the Fermi level are averaged over about 0.1 eV.", "A label such as Ni1 counts that element's sites, in the structure's order.", "The formation energy is relative to ferromagnetic fcc Ni, fcc Al and diamond Ge.", "Our list of phases has no other structure of this formula, so none was compared."], "caution": "Some of these results are doubtful; see the notes after them.", "values": {"formation_energy_eV_per_atom": -0.305, "energy_above_hull_meV_per_atom": 0, "cohesive_energy_eV_per_atom": 4.74, "band_gap_eV": 0.0, "states_at_fermi_level_per_eV_per_atom": 0.58, "unenhanced_sommerfeld_coefficient_mJ_per_K2_per_mol_of_atoms": 1.38, "density_g_per_cm3": 8.81, "volume_Å3_per_atom": 11.01, "magnetic_order": "ferromagnetic", "kind_of_order_is_decided_in_this_method": false, "net_moment_μB_per_formula_unit": 1.46, "dimensions_of_bonding": 3, "is_polar": false, "nearest_neighbours_Å": {"Ni–Ge": 2.49, "Ni–Ni": 2.49, "Ni–Al": 2.5}, "neighbours": {"Ni1": "4 Al at 2.50 Å and 8 Ni at 2.50 Å [cuboctahedron]", "Ni2": "8 Ni (4 at 2.49 and 4 at 2.50 Å) and 4 Ge at 2.51 Å [cuboctahedron]", "Ni3": "8 Ni (4 at 2.49 and 4 at 2.50 Å) and 4 Ge at 2.50 Å [cuboctahedron]", "Ni4": "2 Ge at 2.49 Å, 8 Ni at 2.50 Å and 2 Al at 2.50 Å [cuboctahedron]", "Al": "12 Ni at 2.50 Å [cuboctahedron]", "Ge": "12 Ni (4 at 2.49, 4 at 2.50 and 4 at 2.51 Å) [cuboctahedron]"}, "shortest_distances_of_other_pairs_Å": {"Al–Ge": 3.52, "Al–Al": 3.53, "Ge–Ge": 3.53}, "lowest_mixture_of_other_formulas": [{"formula": "Ni15AlGe4", "space_group": "P4/mmm", "share_of_atoms": 0.556, "formation_energy_eV_per_atom": -0.281, "structure_is_from": "Alexandria"}, {"formula": "Ni6AlGe", "space_group": "P4/mmm", "share_of_atoms": 0.444, "formation_energy_eV_per_atom": -0.335, "structure_is_from": "the Materials Project"}], "energy_above_that_mixture_meV_per_atom": 0}, "structure": {"cell": {"a": 3.529, "c": 10.603}, "sites": [["Ni", "1a", 0, 0, 0], ["Ni", "2e", 0, 0.5, 0.5], ["Ni", "2g", 0, 0, 0.3341], ["Ni", "4i", 0, 0.5, 0.1664], ["Al", "1c", 0.5, 0.5, 0], ["Ge", "2h", 0.5, 0.5, 0.3319]], "relaxed_in": "r²SCAN", "before_relaxation": {"source": "a calculated one from the Alexandria database", "space_group": "P4/mmm", "cell": {"a": 3.57, "c": 10.73}, "sites": [["Ni", "1a", 0, 0, 0], ["Ni", "2e", 0, 0.5, 0.5], ["Ni", "2g", 0, 0, 0.3342], ["Ni", "4i", 0, 0.5, 0.1666], ["Al", "1c", 0.5, 0.5, 0], ["Ge", "2h", 0.5, 0.5, 0.3316]]}}, "notes_on_the_results": {"notes": ["The relaxed crystal is itself among the listed phases, one from Alexandria.", "The magnetic order is undecided, since the lowest states are too close to rank with confidence. DFT often gives a metal weak moments that the real one lacks, so this one's may not be real."]}, "run_times": {"relaxation_and_ground_state": ["The learned potential PET-OMat, first guess at the structure, which DFT may not use (12 atoms): 11 s on 4 vCPUs (AMD EPYC).", "r²SCAN single point, 11 runs (12 atoms): from 9 s (324 k-points, light settings) to 47 s (324 k-points, spin-polarised, light settings) on 4 vCPUs (AMD EPYC), summing to 4.7 min.", "r²SCAN single point, 7 runs (spin-polarised): from 14 s (24 atoms, 162 k-points, light settings) to 69 s (24 atoms, 192 k-points, light settings) on 16 vCPUs (AMD EPYC), summing to 3.9 min.", "r²SCAN relaxation (12 atoms, 288 k-points, spin-polarised, 5 steps): 14 s on 16 vCPUs (AMD EPYC).", "r²SCAN single point, 3 runs (24 atoms, spin-polarised, light settings): from 1.9 min to 3.0 min (both of those: 200 k-points) on 16 vCPUs (AMD EPYC), summing to 7.0 min.", "r²SCAN single point with band energies (12 atoms, 784 k-points, bands at 164 k-points, spin-polarised): 26 s on 16 vCPUs (AMD EPYC).", "Together these used 3.4 vCPU-hours."]}}